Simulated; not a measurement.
{"formula": "Fr2Cu3NiF10", "space_group": "P-1", "property": "magnetic ordering temperature, exchange couplings and magnons", "method": {"name": "r²SCAN+U (U = 2.4 eV on Ni) fit to collinear orders' energies, with a classical Monte Carlo", "program": "The DFT code and UppASD 6.0.2", "known_error": "On oxides and fluorides with a U it was mostly too low, and came within a quarter of the measured ordering temperature for 7 of 9 in our first test but only 1 of 11 in a second, where it gave 0.1 to 2 times the measured one, and it was far too high for a ferromagnetic iodide."}, "notes": ["The couplings are from the energies of collinear orders, with the relaxed crystal held. 12 runs were made, in cells of up to 32 atoms. The k-meshes have 24 to 48 points.", "The Curie–Weiss temperature is much rougher than an ordering temperature, and can have the wrong sign where couplings compete.", "With a U the couplings and magnons may still be too strong. Classical spins order too low, which can hide that in the temperature.", "An element's sites are numbered as they come in the structure.", "The values leave out spin–orbit coupling.", "The remaining notes are on the crystal's structure and ground state.", "Nearly all the compounds of Fr from which the hull is built are copies of like elements' compounds, so a missing competing phase is likelier than usual.", "r²SCAN+U can choose the wrong magnetic order, or give one to a crystal that really has none."], "caution": "Some of these results are doubtful; see the notes after them.", "values": {"curie_temperature_K": null}, "structure": {"cell": {"a": 6.499, "b": 7.059, "c": 7.195, "alpha": 61.9, "beta": 62.74, "gamma": 68.31}, "sites": [["Fr", "2i", 0.3993, 0.3696, 0.3687], ["Cu", "1a", 0, 0, 0], ["Cu", "1c", 0, 0.5, 0], ["Cu", "1d", 0.5, 0, 0], ["Ni", "1b", 0, 0, 0.5], ["F", "2i", 0.0306, 0.6743, 0.6936], ["F", "2i", 0.1089, 0.0349, 0.6967], ["F", "2i", 0.2132, 0.276, 0.9037], ["F", "2i", 0.306, 0.8284, 0.0145], ["F", "2i", 0.338, 0.9511, 0.3079]], "relaxed_in": "r²SCAN+U (U = 2.4 eV on Ni)", "starting_structure": "a guess, made by putting other elements into another crystal's structure, with its cell estimated from like compounds, by learned potentials and a fit to DFT's volumes"}, "ground_state": {"method": "r²SCAN+U", "program": "dft", "energy_above_hull_meV_per_atom": 0, "magnetic_order": "ferrimagnetic"}, "notes_on_the_results": {"notes": ["This fit gave KCuF₃ five times its measured temperature, so with spins on Cu none of the figures below is given as a value.", "They are fitted to E = −Σ J e·e over pairs of unit vectors, so a positive J favours parallel spins. There are 7 couplings, out to 5.6 Å, which take in those of longer bonds. Of the couplings, 1 is too small to tell from none, and taken as none. The fit misses the energies by 0.10 meV per spin, where those energies span 26 meV per spin. The spins are Cu1 1.0, Cu2 1.0, Cu3 1.0 and Ni 2.0 μB, by the orders' net moments.", "The chief couplings in meV, each with the first atom's number of such neighbours and how their spins lie: Cu1–Cu3 −0.19 (2 at 3.25 Å, parallel); Cu1–Cu2 −0.27 (2 at 3.53 Å, parallel); Cu3–Ni −7.4 (2 at 3.58 Å, opposed); Cu1–Ni −8.6 (2 at 3.60 Å, opposed); Cu2–Ni −9.7 (2 at 3.67 Å, opposed); Cu2–Cu3 +2.4 (2 at 3.81 Å, parallel).", "All of one atom's couplings add up to: Cu1 +16.2, Cu2 +23.6, Cu3 +19.2, Ni +51.3 meV. In such a sum each counts as positive where it favours this order. In the model, parallel spins lie 26 meV per spin above this order, with the structure held.", "In the model this order is stable against every small turn, so no spiral, canting or other order lies lower.", "In a classical Monte Carlo (UppASD) it orders at 65 K, against 121 K in mean field. The Curie–Weiss temperature is −109 K for these classical spins. In a ferrimagnet the Curie–Weiss temperature describes only the susceptibility far above the transition, and says little about the transition itself.", "Magnons, by UppASD's linear spin-wave theory without anisotropy: their band is 53 meV wide, and the stiffness D of ħω = Dq² is 379 meV Å², the geometric mean of three principal values that run from 160 to 900. That is an exchange stiffness A of 0.60 pJ/m.", "With the same couplings, quantum spins that all had one S would have mean-field and Curie–Weiss temperatures (S + 1)/S times as large as these classical ones. But the model's moments differ in size, and if the real spins do too, no such factor holds.", "The remaining notes are on the crystal's structure and ground state.", "The crystal has moments on Cu, which has no U, and in our tests on such compounds the gap in r²SCAN+U was typically a third of HSE06's."]}, "run_times": {"this_property": ["r²SCAN+U single point, 12 runs (spin-polarised): from 34 s (16 atoms, 48 k-points) to 1.9 min (32 atoms, 24 k-points) on 16 vCPUs (Intel Xeon), summing to 12 min.", "UppASD, classical Heisenberg Monte Carlo temperature scan with the model's ground state and spin waves (4 spins and 12 couplings per cell, supercells of some thousands of spins): 13 s on 16 vCPUs (Intel Xeon).", "Together these used 3.2 vCPU-hours."]}}